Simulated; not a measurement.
{"formula": "Rb2IrBr2F4", "space_group": "I4/mmm", "property": "magnetic ground state among collinear orders", "method": {"name": "r²SCAN", "program": "The DFT code, and the DFT code for spin–orbit coupling, in r²SCAN's locally collinear form", "known_error": "On insulators without a U in our tests, it told rightly whether a magnet has a net moment or is an antiferromagnet in 124 of 135, missed measured ordered moments by 0.4 μB on average, and gave an order to 9 of 22 that really have none. Its competing phases and elements may have used any of our builds. Put on one zero, their energies agreed within 0.13 meV per atom in nine of ten, but about one magnetic run in fifty ended in another state."}, "notes": ["The moments are spins alone, and a site's is that within a sphere whose radius is about 0.4 of its atom's shortest bond. That holds only a third to three quarters of a 4d or 5d ion's spin.", "The values with spin–orbit coupling rest on a further run, with no atom moved and the spins started along c. All the others leave it out.", "The magnetic orders were compared without spin–orbit coupling, which is strong on Ir, and can change which is lowest."], "caution": "Some of these results are doubtful; see the notes after them.", "values": {"magnetic_order": "ferromagnetic", "kind_of_order_is_decided_in_this_method": false, "net_moment_μB_per_formula_unit": 1.0, "magnetisation_T": 0.057, "site_moments_μB": {"Ir": 0.53, "F": 0.06}, "with_spin_orbit": {"sizes_of_spin_moments_μB": {"Ir": 0.27}, "net_spin_moment_μB_per_formula_unit": 0.47}, "without_it_on_the_same_k_points": {"sizes_of_spin_moments_μB": {"Ir": 0.53}, "net_spin_moment_μB_per_formula_unit": 1.0}, "list_of_orders": [{"order": "spins opposed in half of the Ir–Ir pairs at 6.50 Å and all at 6.90 Å", "energy_meV_per_magnetic_atom": -0.1}, {"order": "spins opposed in half of the Ir–Ir pairs at 6.50 Å and half at 6.90 Å", "energy_meV_per_magnetic_atom": 0.0}, {"order": "parallel spins", "energy_meV_per_magnetic_atom": 0}, {"order": "spins opposed in all of the Ir–Ir pairs at 6.50 Å and none at 6.90 Å", "energy_meV_per_magnetic_atom": 0.0}]}, "structure": {"cell": {"a": 6.899, "c": 8.601}, "sites": [["Rb", "4d", 0, 0.5, 0.25], ["Ir", "2a", 0, 0, 0], ["Br", "4e", 0, 0, 0.2888], ["F", "8h", 0.1985, 0.1985, 0]], "relaxed_in": "r²SCAN", "starting_structure": "a calculated one from the Alexandria database"}, "ground_state": {"method": "r²SCAN", "program": "The DFT code, and the DFT code for spin–orbit coupling, in r²SCAN's locally collinear form", "energy_above_hull_meV_per_atom": 30}, "notes_on_the_results": {"notes": ["By their coarse meshes of k-points, the list's energies can be several meV off.", "The lowest orders that were compared lie within 1 meV per magnetic atom of each other, so in this method the crystal would order only below about 10 K, if at all, unless other pairs of spins couple more strongly.", "The magnetic order is undecided, since the lowest states are too close to rank with confidence. One of them has opposed spins and no net moment, and the values are for another.", "No state is clearly lower than this one, of those found from five collinear starts. The list's distances and energies, per Ir, are from rougher runs with fewer k-points, on the structure relaxed from parallel spins. With the full k-points, and relaxed only where that promised a gain, the best other state lies 0.1 meV per Ir lower. That is so slight that parallel spins are shown by convention. The gap depends on the order: in r²SCAN and on the same k-points, another state, with opposed spins and no net moment, has a gap that is 0.06 eV wider. The list leaves out the state without moments, which lies at +393.", "Without a U, the gap in r²SCAN of a compound with moments on an open d shell can be several times too narrow.", "The two runs' gaps are 0.53 eV with the coupling and 0.60 eV without it, and the gap that is given adds that change to the ground state's own.", "With spin–orbit coupling, Ir's spin density can point many ways within each atom, and r²SCAN has no unique form for that. The run with it takes the locally collinear form, which follows the spin's direction at each point. The gap and Ir's spin can depend strongly on that choice, and on the code. The projected form, which is the DFT code's default and takes only the spin along one axis, tends to give narrower gaps, and the multicollinear form wider ones. None is known to be the most accurate.", "The integral of the spin density's size, whatever its direction, is 1.09 μB per formula unit with the coupling and 1.10 without it."]}}